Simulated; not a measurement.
{"step": "NiCl2* → NiCl* + Cl*", "face": "δ-Ni₂Si(100)", "about": "Part of a network of reactions for the thermal atomic layer deposition of Ni2Si on itself. The slab was cut from the crystal at rev-vdW-DF2's lattice (a = 5.016, b = 3.715, c = 7.040 Å), and is 6.9 Å thick, with its lowest 44% of atoms held and Ni outermost. In rev-vdW-DF2 it had the lowest surface energy, by only 1 to 3%, of 57 endings of 9 low-index faces that aren't polar, each in its smallest cell, at chemical potentials midway between those of the film's equilibria with its two neighbouring solids. In rev-vdW-DF2's tests of this slab with Cl, CO and an adatom, a finer k-mesh than the energies' moved an energy of adsorption by up to 0.007 eV (0.5%), a wider cell (where the site was the same) by 0.009 eV (0.7%), and more held layers by 0.07 eV (5.0%), where the percentages are of those energies' mean size. The film is taken to be this form of the crystal, though it may grow in another, or be amorphous.", "method": "Plane-wave PAW DFT in our DFT code. rev-vdW-DF2 made the structures and vibrations, from starts that learned potentials proposed, and r²SCAN+rVV10, optB88-vdW and RPBE are single points on those structures. optB88-vdW is close kin to rev-vdW-DF2, so their agreement shows little, and RPBE has no dispersion, so it binds large fragments too weakly. A star marks what is adsorbed. Each fragment is alone in its cell on a clean face, where a film that grows is crowded and rough. Energies are electronic, with no zero-point energy unless they say so. The slab is Ni48Si24, with its lowest 32 atoms held, in a cell of 1.05 nm² by 22.5 Å, with a dipole correction. Its k-mesh is 2×2 shifted for structures and 3×3 for energies, which are extrapolated from a Gaussian smearing of 0.2 eV. Each energy had a search for lower electronic states. rev-vdW-DF2's also tested for a magnet, and the other methods have spin only where it found one. Wavenumbers are with the slab held still, so by the reduced mass the stretch of a bond to one of its atoms is too low, by up to about half where that atom is much the lighter. Reactants and products are each at their lowest found, and apart, from runs that aren't among those timed here. For a metal complex that any cycle doses, a whole silane, H2, O2, O3 and N2O, that is only among the forms in which it lands from the gas. Free molecules and solids were relaxed in rev-vdW-DF2 too, in cells and meshes of their own, and each method has one cutoff for them and the slab. Atoms count as bonded within 1.22 times the sum of their covalent radii plus 0.1 Å, and hollows of different stacking aren't told apart.", "search": "The learned potential PET-MAD began 18 scans and 40 guesses with the bonds half made, and refined the lowest, which it also tried at 24 other places. Another learned potential climbed from 32 copies of the lowest tops. DFT tried 3 of the lowest paths, and a lower one may exist. Moves between sites and conformers are taken to be faster than the step. One calculator jumped between all these structures, which is the likely cause of any warning on its trajectory's energy.", "known_errors": ["Against 15 barriers of small molecules on Ru, Rh, Ir and NiAl, derived from measurements (three are those of functionals that match molecular beams, one of them RPBE), the mean absolute error was 0.41 eV (46% of the mean size) in rev-vdW-DF2, 0.50 (55%) in r²SCAN+rVV10, 0.35 (39%) in optB88-vdW and 0.16 (18%) in RPBE. On average rev-vdW-DF2 put the 7 from the gas 0.56 eV (77%) too low, the 5 splittings on the surface 0.29 eV (31%) too low and the 3 recombinations 0.28 eV (22%) too high. In rev-vdW-DF2, 29 differences between them of over 0.2 eV (0.87 on average) were 58% off, and 86% had the right sign. So rev-vdW-DF2 missed our pass mark (0.2 eV and 25%, with differences under 50% off and 85% right in sign). RPBE met it. Trends between faces are barely tested. No measured case had a halogen, a precursor or a large ligand, or was on Mo or a silicide.", "In all 26 whole reactions that were checked against tabulated enthalpies (of metal halides, carbonyls and RuO₄), all four methods put the way from the gaseous precursor to the film too far uphill, by a mean 1.6 to 1.9 eV a molecule (47% to 57% of the mean size). Their spread doesn't show this error, and how it's shared among the steps is unknown.", "A random 162 steps were searched again on PET-MAD alone, about three times as hard and from another seed. In rev-vdW-DF2 its top was over 0.1 eV lower (about 14% of a typical barrier) in 24, and that much higher in 11. Only 10 of the lower ones were converged saddles that lead to the products, and those were at most 0.5 eV lower.", "As a test of the program alone, VASP made r²SCAN+rVV10 single points on the same structures for 1099 steps of smaller fragments without spin. Its barriers differed from our DFT code's by a mean 0.004 eV (0.6% of their mean size), and by at most 0.03."], "outcome": "The top is a saddle that was converged on DFT's forces, with a negative curvature along its mode. DFT relaxations from its two sides gave the structures before and after it. Those could stop at 0.05 eV/Å, so either may be a shelf and no true minimum.", "top_above_the_reactants_eV": {"rev-vdW-DF2": 0.22, "r²SCAN+rVV10": 0.22, "optB88-vdW": 0.24, "RPBE": 0.22, "range": "0.02 eV, 9% of their mean size (0.02 eV without RPBE)"}, "top_above_the_free_molecule_eV": {"rev-vdW-DF2": -3.67, "r²SCAN+rVV10": -3.47, "optB88-vdW": -3.55, "RPBE": -2.52, "range": "1.15 eV, 35% of their mean size (0.20 eV without RPBE)", "signs": "agree"}, "reaction_energy_eV": {"rev-vdW-DF2": -0.18, "r²SCAN+rVV10": -0.25, "optB88-vdW": -0.13, "RPBE": -0.12, "range": "0.13 eV, 76% of their mean size (0.12 eV without RPBE)", "signs": "agree"}, "rates": {"about": "By transition-state theory, at kT/h over the highest in free energy of the top and the two sides, with no tunnelling, diffusion or count of equivalent paths. Where two fragments meet, a constant is per site, and is to be multiplied by both coverages. The adsorbate's atoms vibrate harmonically on a rigid slab, with imaginary modes and those under 50 cm⁻¹ raised to that, which understates the entropy of what is loosely bound.", "°C": [200, 300, 400], "forward": {"rev-vdW-DF2_zero_point_change_to_the_top_eV": -0.01, "rev-vdW-DF2_prefactor_over_the_top_at_300_°C_per_s": "4.8e+12", "log10_rate_constant_per_s": {"rev-vdW-DF2": [10.5, 10.9, 11.1], "r²SCAN+rVV10": [10.4, 10.8, 11.1], "optB88-vdW": [10.2, 10.7, 11.0], "RPBE": [10.4, 10.8, 11.1], "range": [0.3, 0.2, 0.1], "range_without_RPBE": [0.3, 0.2, 0.1]}}, "backward": {"rev-vdW-DF2_zero_point_change_to_the_top_eV": -0.01, "rev-vdW-DF2_prefactor_over_the_top_at_300_°C_per_s": "6.0e+12", "log10_rate_constant_per_s": {"rev-vdW-DF2": [8.7, 9.4, 9.9], "r²SCAN+rVV10": [7.9, 8.7, 9.4], "optB88-vdW": [9.0, 9.7, 10.1], "RPBE": [9.3, 9.9, 10.3], "range": [1.4, 1.2, 0.9], "range_without_RPBE": [1.1, 1.0, 0.7]}}, "from_the_gas": {"about": "Of an ideal gas that is trapped at every collision, and then either leaves or takes this step, on 15 sites a nm².", "collisions_per_site_and_s_at_10_Pa": [7100.0, 6400.0, 5900.0], "log10_chance_per_collision": {"rev-vdW-DF2": [0.0, 0.0, 0.0], "r²SCAN+rVV10": [0.0, 0.0, 0.0], "optB88-vdW": [0.0, 0.0, 0.0], "RPBE": [0.0, 0.0, 0.0], "range": [0.0, 0.0, 0.0], "range_without_RPBE": [0.0, 0.0, 0.0]}}}, "in_rev-vdW-DF2": {"apart": {"NiCl2*": "Ni to 2 Ni and 2 Si; Cl to 1 Ni; Cl to 2 Ni", "NiCl*": "Ni to 2 Ni and 2 Si; Cl to 2 Ni", "Cl*": "Cl to 2 Ni"}, "along_the_path": {"before": {"eV_against_the_top_on_the_structures_mesh": -0.22, "parting_Ni1–Cl2_Å": 2.29, "bonded": "Ni to 2 Ni and 2 Si; Cl to 1 Ni; Cl to 2 Ni"}, "top": {"eV_against_the_top_on_the_structures_mesh": 0.0, "parting_Ni1–Cl2_Å": 2.87, "bonded": "Ni to 3 Ni and 2 Si; Cl to 1 Ni; Cl to 2 Ni"}, "after": {"eV_against_the_top_on_the_structures_mesh": -0.26, "parting_Ni1–Cl2_Å": 3.98, "bonded": "Ni to 2 Ni and 2 Si; Cl to 2 Ni (×2)"}}, "at_the_top": {"bonds_to_the_slab_Å": {"Ni1–Si(s)": [2.26, 2.29], "Ni1–Ni(s)": [2.53, 2.54, 2.77], "Cl2–Ni(s)": [2.21], "Cl3–Ni(s)": [2.41, 2.47]}, "own_bonds_Å": {"Ni1–Cl3": 2.29}, "bader_charge_e": -0.87, "bader_charges_e": {"Ni1": 0.13, "Cl2": -0.5, "Cl3": -0.49}, "work_function_eV": {"clean": 4.95, "with_it": 5.33}, "d_band_centre_of_the_bonded_atoms_when_clean_eV": -1.58, "largest_move_of_a_slab_atom_Å": 0.4, "wavenumbers_cm-1": "103i 67 78 95 144 160 188 244 256", "structure_Å": "Ni1 0.00 0.00 0.49; Cl2 -0.71 -2.45 1.79; Cl3 1.30 1.39 1.75; Ni(s) -0.67 -0.72 -1.85; Ni(s) 1.03 1.15 -1.52; Si(s) 1.58 -1.05 -0.75; Si(s) -1.18 1.56 -0.70; Ni(s) -0.01 -2.65 -0.29; Ni(s) 2.90 0.70 0.07; Ni(s) 0.49 3.00 0.06"}}, "run_times": ["a search for a fragment's poses with the learned potential PET-MAD (75 atoms): 474 s on 16 vCPUs (AMD EPYC).", "a search for a step's saddles with the learned potential PET-MAD (75 atoms): 386 s on 16 vCPUs (AMD EPYC).", "rev-vdW-DF2 search for a saddle and its ends in our DFT code, with the learned potential PET-MAD choosing the steps (75 atoms): 684 s on 16 vCPUs (AMD EPYC).", "rev-vdW-DF2 relaxation of a slab in our DFT code (72 atoms): 23 s on 16 vCPUs (AMD EPYC).", "rev-vdW-DF2 single point on a slab in our DFT code, with a search for lower electronic states, 3 runs (72 to 75 atoms): 21 to 200 s each on 16 vCPUs (AMD EPYC).", "r²SCAN+rVV10 single point on a slab in our DFT code, with a search for lower electronic states, 2 runs (72 to 75 atoms): 89 to 148 s each on 16 vCPUs (AMD EPYC).", "optB88-vdW single point on a slab in our DFT code, with a search for lower electronic states, 2 runs (72 to 75 atoms): 32 to 48 s each on 16 vCPUs (AMD EPYC).", "RPBE single point on a slab in our DFT code, with a search for lower electronic states, 2 runs (72 to 75 atoms): 26 to 35 s each on 16 vCPUs (AMD EPYC).", "searches for saddles and their ends with a learned potential, and not DFT (75 atoms): 14 s on one shared H100.", "rev-vdW-DF2 force constants of an adsorbate by finite differences in our DFT code (75 atoms): 239 s on 16 vCPUs (AMD EPYC)."]}